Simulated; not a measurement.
{"formula": "Sr3As4", "space_group": "Fdd2", "property": "Pockels effect", "method": {"name": "r²SCAN perturbation theory for χ⁽²⁾, the Raman tensors and the Born charges, and r²SCAN+rVV10 finite displacements for the vibrations at Γ, in a clamped cell at 0 K and at low optical frequency", "program": "The DFT code, with our own scripts for combining those by Veithen, Gonze and Ghosez's formula", "known_error": "In our tests on three crystals whose gaps in r²SCAN are under 1.5 eV, CdSe's r was 0.9 times the measured one, GaAs's 1.4 times, and CuCl's had the wrong sign."}, "notes": ["r is in Voigt's notation, with x, y and z along a, b and c. Symmetry gives the entries that aren't listed, and all change sign in the inverted crystal.", "Each largest value is over all polarisations of the light and directions of the field. The field's sense, which isn't given, is the one that makes r positive, and its parts' signs follow that.", "A field E changes the refractive index n by −n³rE/2."], "caution": "The crystal's structure or ground state is in some doubt; see the notes after the results.", "structure": {"cell": {"a": 14.845, "b": 17.854, "c": 5.975}, "sites": [["Sr", "8a", 0, 0, 0], ["Sr", "16b", 0.002, 0.1672, 0.4745], ["As", "16b", 0.0859, 0.3299, 0.4811], ["As", "16b", 0.0859, 0.4978, 0.001]], "relaxed_in": "r²SCAN+rVV10", "starting_structure": "a measured one from the Crystallography Open Database"}, "values": {"largest_r_pm_per_V": 4.06, "largest_n3r_pm_per_V": 120, "largest_n3r_over_the_permittivity_along_the_field_pm_per_V": 7.57, "of_the_largest_r": {"light_polarised": "at θ = 39° from z and φ = 90° from x", "field": "at θ = 49° from z and φ = 90° from x", "electrons_part_pm_per_V": 1.56, "ions_part_pm_per_V": 2.5, "clamped_permittivity_along_the_field": 14.1, "vibrations_that_give_most": [{"frequency_cm-1": 99, "part_pm_per_V": 0.72, "kinetic_energy": "62% on As and 38% on Sr"}, {"frequency_cm-1": 228, "part_pm_per_V": 0.6, "kinetic_energy": "97% on As"}, {"frequency_cm-1": 155, "part_pm_per_V": -0.56, "kinetic_energy": "54% on Sr and 46% on As"}]}, "of_the_largest_n3r": {"light_polarised": "at θ = 50° from z and φ = 0° from x", "field": "at θ = 52° from z and φ = 0° from x", "refractive_index": 3.177, "r_pm_per_V": 3.74, "electrons_part_pm_per_V": 1.78, "ions_part_pm_per_V": 1.96, "vibrations_that_give_most": [{"frequency_cm-1": 99, "part_pm_per_V": 1.1, "kinetic_energy": "62% on As and 38% on Sr"}, {"frequency_cm-1": 133, "part_pm_per_V": 0.52, "kinetic_energy": "58% on Sr and 42% on As"}]}, "of_the_largest_n3r_over_the_permittivity": {"light_polarised": "at θ = 49° from z and φ = 0° from x", "field": "at θ = 34° from z and φ = 0° from x", "refractive_index": 3.163, "r_pm_per_V": 3.6, "electrons_part_pm_per_V": 1.72, "ions_part_pm_per_V": 1.88, "clamped_permittivity_along_the_field": 15.1, "vibrations_that_give_most": [{"frequency_cm-1": 99, "part_pm_per_V": 1.45, "kinetic_energy": "62% on As and 38% on Sr"}, {"frequency_cm-1": 84, "part_pm_per_V": -0.58, "kinetic_energy": "57% on As and 43% on Sr"}]}, "r_pm_per_V": {"r33": -3.25, "r42": -3.11, "r51": -3.0, "r23": -1.84, "r13": -1.64}, "electrons_parts_pm_per_V": {"r33": -1.34, "r42": -1.05, "r51": -1.39, "r23": -0.98, "r13": -1.0}, "ions_parts_pm_per_V": {"r33": -1.91, "r42": -2.06, "r51": -1.61, "r23": -0.85, "r13": -0.64}, "refractive_indices_for_light_polarised": {"along a": 3.419, "along b": 2.997, "along c": 2.903}}, "ground_state": {"method": "r²SCAN+rVV10", "program": "dft", "energy_above_hull_meV_per_atom": 0, "magnetic_order": "none"}, "notes_on_the_results": {"notes": ["The electrons' response keeps r²SCAN's own gap, which is about 0.9 eV on its k-mesh, though a mesh can miss the band edges. The cell is clamped, as above its acoustic resonances, so the part that a piezoelectric strain adds is left out.", "The remaining notes are on the crystal's structure and ground state.", "At its size, the gap in r²SCAN+rVV10 is typically 20 to 40% too narrow, by our tests, and can be under half the real one."]}, "run_times": {"this_property": ["r²SCAN DFPT Raman tensors and χ⁽²⁾ with their ground state (14 atoms, 24 k-points, 192-point k-mesh for the density and further k-points of its own for the field's response): 15 min on 16 vCPUs (Intel Xeon).", "r²SCAN+rVV10 finite-difference Γ-point phonons with their ground state (14 atoms, 81 k-points): 3.5 min on 16 vCPUs (AMD EPYC).", "r²SCAN DFPT permittivity and Born charges with their ground state (14 atoms, 81 k-points, further k-points of its own for the field's response): 1.8 min on 16 vCPUs (AMD EPYC).", "Together these used 5.4 vCPU-hours."]}}